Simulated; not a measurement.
{"formula": "K2Zn2BiSb", "space_group": "P-6m2", "property": "refractive index and optical absorption", "method": {"name": "r²SCAN+rVV10 by independent particles, moved to HSE06's gap, without excitons, local fields, phonons or spin–orbit coupling", "program": "dft"}, "notes": ["The remaining notes are on the crystal's structure and ground state.", "The ground state's two gaps alone don't show whether spin–orbit coupling has inverted the bands.", "Without spin–orbit coupling, the gap in r²SCAN+rVV10 of a compound of Pb, Bi or Po can be far wider than the real one, as it is in PbTe and Bi₂Te₃."], "caution": "Some of these results are doubtful; see the notes after them.", "values": {"refractive_index_at_589_nm": null, "onset_of_direct_absorption_at_1_per_μm_eV": null}, "structure": {"cell": {"a": 4.575, "c": 10.42}, "sites": [["K", "2g", 0, 0, 0.2472], ["Zn", "1c", "1/3", "2/3", 0], ["Zn", "1f", "2/3", "1/3", 0.5], ["Bi", "1d", "1/3", "2/3", 0.5], ["Sb", "1e", "2/3", "1/3", 0]], "relaxed_in": "r²SCAN+rVV10", "starting_structure": "a calculated one from the Open Quantum Materials Database"}, "ground_state": {"method": "r²SCAN+rVV10", "program": "dft", "energy_above_hull_meV_per_atom": 4, "magnetic_order": "none"}, "notes_on_the_results": {"notes": ["The unshifted direct gap is under 0.15 eV. The dipoles grow as one over that gap, and a shift doesn't shrink them, so the absorption near the edge can be far too high. So none of the figures in these notes is given as a value.", "Optical spectrum by independent particles, in the DFT code with r²SCAN+rVV10, without excitons, local fields, phonons or spin–orbit coupling. Every transition is moved up by 0.32 eV, which makes the least direct gap 0.40 eV, as in HSE06. That is also its band gap.", "The transition across r²SCAN+rVV10's least direct gap, at Γ, is allowed: its Kane energy 2|p|²/m is 13.32 eV, as a mean over polarisations (20 across c and 0.00 along c). That is summed over the 2 transitions within about 0.03 eV of the lowest.", "Averaged over polarisations, absorption reaches 1 per μm (10⁴ cm⁻¹) at 0.40 eV, which is at the band gap of 0.40 eV, and 10 per μm at 1.39 eV. At 589 nm (2.10 eV) it is 12 per μm.", "Some polarisation reaches 1 per μm at 0.40 eV, and at 2.35 eV all of them do, a spread of 1.95 eV. By axis, it is first reached at 0.40 eV across c and 2.35 eV along c.", "Up to 7 eV, the mean ε₂, smoothed by 0.1 eV, has 5 peaks, of which the lowest in energy and the most prominent are 10 at 0.6 eV, 13 at 2.7 eV, 18 at 3.5 eV and 4.9 at 6.5 eV.", "With the ions held, the mean permittivity is 15.15 in the static limit, for a long-wave index of 3.89 and a birefringence of 2.138. At 589 nm the mean refractive index is 3.32 (3.60 across c and 2.73 along c), with a birefringence of 0.876. That photon's energy lies above the direct gap, so the index there is the real part of a complex one, and can change fast with the wavelength. The mean index rises by 0.6827 from 656 to 486 nm, for an Abbe number of 3.4, which doesn't count, since the crystal absorbs at or near those wavelengths.", "Sunlight (AM1.5G) offers 66.9 mA/cm² above the band gap of 0.40 eV, of which a film 500 nm thick on a mirror, with no reflection at its front, absorbs 66.9. With only the radiative loss of a perfect absorber with that gap, the film's efficiency would be 9.7%.", "The shift exceeds the gap that it corrects, so the strength of the absorption near the edge is uncertain. With Bi, spin–orbit coupling could lower the edge by anything from almost nothing to about 1.2 eV, and no value from this spectrum is corrected for that. If p, d or f levels of Bi and Sb form a band edge, spin–orbit coupling mixes them, which can shrink the spread between polarisations."], "on_the_method": {"known_error": "Our tests don't cover a spectrum that fails its checks."}}, "run_times": {"this_property": ["HSE06 single point with band energies, 2 runs (6 atoms, 108 k-points): 54 s (bands at 3 k-points) and 61 s (bands at 1 k-point) on 16 vCPUs (Intel Xeon).", "r²SCAN+rVV10 single point with independent-particle optics (6 atoms, 500 k-points, 70 bands, k·p interpolation between the k-points): 69 s on 4 vCPUs (Intel Xeon).", "r²SCAN+rVV10 single point with independent-particle optics (6 atoms, 500 k-points, 1 k-point for the optics, 9 empty bands): 37 s on 4 vCPUs (Intel Xeon).", "Together these used 38 vCPU-minutes."]}}